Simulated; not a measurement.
{"formula": "HfAu4Zn5", "space_group": "P4/mmm", "property": "orbital make-up of the electronic states", "method": {"name": "r²SCAN, with Löwdin's projections of the states", "program": "our DFT code", "known_error": "In our tests on 61 crystals, our DFT code and VASP agreed within 0.05 eV on a centre and 1 point on a share nine times in ten, but another choice of orbitals often changes a share by 10 to 60% of itself, and typically moves a centre by 0.1 eV, or by 0.3 for an early metal's d and 0.7 for a metal's p."}, "notes": ["Our DFT code projects the states on free atoms' orbitals, made orthogonal by Löwdin's method, and our own script averages over energy, so counts and shares are approximate.", "A shell's centre is the mean energy of the middle 80% of its filled states, over all its element's atoms, and its marks are the means around their 10% and 90% points. Its count includes its share of the bonds, so a formally empty shell has one too.", "In our tests against measurement (in arXiv:1505.05245 and arXiv:2007.11150), r²SCAN put the d states of Zn and Cd 1.6 to 3.2 eV too high.", "Energies are from the Fermi level, and states are counted down to −12 eV, or −17 for Hf 5d and Zn 3d. A shell may have gaps between its marks, so its centre is a mean and needn't be a level. Weight in a distant band can pull a mark far out, and the centre too.", "Densities of states are of both spins, and are converged to about 5%, except beside narrow peaks and in dips. Those at the Fermi level are averaged over about 0.1 eV, so beside a steep edge they take in its tail.", "These states are calculated without spin–orbit coupling, which would split Au 5d and Hf 5d."], "caution": "Some of these results are doubtful; see the notes after them.", "values": {"filled_shells": {"Hf 5d": {"electrons_per_atom": 3.6, "centre_eV": -1.89, "lower_mark_eV": -5.7, "upper_mark_eV": -0.3}, "Au 5d": {"electrons_per_atom": 9.8, "centre_eV": -5.14, "lower_mark_eV": -7.2, "upper_mark_eV": -3.7}, "Zn 3d": {"electrons_per_atom": 10.0, "centre_eV": -7.78, "lower_mark_eV": -8.3, "upper_mark_eV": -6.8}}, "states_at_the_fermi_level_per_eV_per_atom": 0.35, "mean_states_per_eV_per_atom_in_ranges_from_the_fermi_level": {"−1.5 to 0 eV": 0.36, "−0.3 to 0 eV": 0.37, "0 to 0.3 eV": 0.34, "0 to 1.5 eV": 0.27}, "shares_at_the_fermi_level_percent": {"Hf 5d": 35, "Au 5d": 7, "Zn 3d": 1, "the rest": 57}, "states_at_the_fermi_level_per_eV_per_atom_of_its_element": {"Hf 5d": 1.21, "Au 5d": 0.062, "Zn 3d": 0.009}}, "structure": {"cell": {"a": 3.156, "c": 16.081}, "sites": [["Hf", "1a", 0, 0, 0], ["Au", "2g", 0, 0, 0.2076], ["Au", "2g", 0, 0, 0.4023], ["Zn", "1d", 0.5, 0.5, 0.5], ["Zn", "2h", 0.5, 0.5, 0.1138], ["Zn", "2h", 0.5, 0.5, 0.3054]], "relaxed_in": "r²SCAN", "starting_structure": "a calculated one from the Alexandria database"}, "ground_state": {"method": "r²SCAN", "program": "our DFT code", "energy_above_hull_meV_per_atom": 83, "magnetic_order": "none"}, "notes_on_the_results": {"notes": ["Within 1.5 eV of the Fermi level the density of states, per eV and atom and averaged over about 0.1 eV, is highest (0.40) at −0.50 eV. Within 1.5 eV of the Fermi level it is lowest (0.22) at +0.75 eV.", "The rest of the states lies in shells that aren't named, such as most elements' outer s, or in no orbital, as between the atoms. At the Fermi level it is so large that the named shells are a poor description. Most metals' empty p shells aren't projected on, so their neighbours' counts and shares take in part of that weight."]}, "run_times": {"this_property": ["Our DFT code, r²SCAN single point with density of states (10 atoms, 363 k-points, 1,764-point k-mesh for the density of states): 19 s on 16 vCPUs (AMD EPYC)."]}}